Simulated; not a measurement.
{"formula": "Ca2CoWO6", "space_group": "C2/m", "property": "effective masses", "method": {"name": "r²SCAN+U without spin–orbit coupling or phonons, as the bare bands' conductivity masses, averaged over each edge's carriers at 300 K", "program": "The DFT code and BoltzTraP2 26.3.1"}, "notes": ["A carrier's mass is the harmonic mean over directions.", "The distance to the next band is the least at one k-point, among the states within 0.1 eV of the edge.", "Spin–orbit coupling on its heavy atoms can change the masses markedly.", "The moments are held in their order, which a real crystal may have lost at 300 K. Another order, even of nearly the same energy, can halve or double a heavy mass.", "These masses can depend strongly on the U, and with the same U two codes differed by a quarter in one of our tests. Real carriers in such a crystal may hop as small polarons, which are left out.", "The remaining notes are on the crystal's structure and ground state.", "In our tests on oxides, the gap in r²SCAN with a U missed measured ones by 0.5 eV on average, and was about as often too wide as too narrow.", "r²SCAN+U can choose the wrong magnetic order, or give one to a crystal that really has none."], "caution": "Some of these results are doubtful; see the notes after them.", "values": {"electron_mass_mₑ": 2.1, "electron_masses_by_direction_mₑ": {"along b": 0.83, "at 26° from the normal to the ab plane": 5.0, "at 6° from [10−1]": 24}, "electron_density_of_states_mass_mₑ": 3.8, "effective_density_of_conduction_states_at_300_K_per_cm3": 1.9e+20, "distance_to_the_next_conduction_band_of_its_spin_eV": 0.3, "hole_mass_mₑ": 4.4, "hole_masses_by_direction_mₑ": {"at 21° from the normal to the ab plane": 2.5, "along b": 4.1, "at 2° from [10−1]": 21}, "hole_density_of_states_mass_mₑ": 5.8, "effective_density_of_valence_states_at_300_K_per_cm3": 3.5e+20, "distance_to_the_next_valence_band_of_its_spin_eV": 0.09}, "structure": {"cell": {"a": 9.502, "b": 5.498, "c": 5.501, "beta": 125.12}, "sites": [["Ca", "4i", 0.2505, 0, 0.7314], ["Co", "2a", 0, 0, 0], ["W", "2d", 0, 0.5, 0.5], ["O", "4i", 0.2641, 0, 0.1639], ["O", "8j", 0.0551, 0.2572, 0.3169]], "relaxed_in": "r²SCAN+U (U = 2.3 eV on Co and 3 eV on W)", "starting_structure": "a calculated one from the Alexandria database"}, "ground_state": {"method": "r²SCAN+U", "program": "dft", "energy_above_hull_meV_per_atom": 26, "magnetic_order": "antiferromagnetic"}, "notes_on_the_results": {"notes": ["The magnetic cell is twice as large as the crystal's primitive cell. That folds the bands, so the next band can be the same one, brought from another wavevector.", "The remaining notes are on the crystal's structure and ground state.", "The crystal lies 26 meV per atom above another structure of this formula, a measured one (COD 7222332) in space group P2_1/c."], "on_the_method": {"known_error": "We have no test on magnets or on bands as narrow as its holes', whose masses depend strongly on the functional and the U, and whose real carriers often hop as small polarons."}}, "run_times": {"this_property": ["r²SCAN+U single point with band energies, 5 runs (20 atoms, 192 k-points, spin-polarised): from 44 s (bands at 256 k-points) to 85 s (bands at 320 k-points) on 16 vCPUs, summing to 4.9 min.", "BoltzTraP2, band interpolation and Boltzmann transport (20 atoms, 10 bands, 580 irreducible k-points): 9 s on 4 vCPUs (AMD EPYC).", "Together these used 80 vCPU-minutes."]}}